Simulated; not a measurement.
{"formula": "Cs3Ge9(NH3)2", "space_group": "P2_1/c", "property": "relaxed structure and formation energy", "method": {"name": "r²SCAN", "program": "dft", "known_error": "On compounds other than oxides and halides in our tests, it missed measured formation enthalpies by 0.06 eV per atom and volumes by 1.6% on average. Its competing phases and elements may have used any of our builds. Put on one zero, their energies agreed within 0.13 meV per atom in nine of ten, but about one magnetic run in fifty ended in another state."}, "notes": ["The hull is built from a list of measured and predicted phases of these elements, in the same method. Most of those were relaxed by a learned potential and then loosely by DFT, which in a few left the potential's cell as it was.", "The formation energy leaves out zero-point energy, which matters with so much hydrogen, and in our tests those of compounds rich in N–H bonds lay 0.06 to 0.19 eV per atom below their measured enthalpies.", "A label such as Cs1 counts that element's sites, in the structure's order.", "The formation energy is relative to bcc Cs, diamond Ge, N₂ molecules and H₂ molecules.", "Our list of phases has no other structure of this formula, so none was compared.", "The gap in r²SCAN is typically 20 to 30% too narrow, by our tests."], "structure": {"cell": {"a": 9.052, "b": 14.26, "c": 17.12, "beta": 118.3}, "sites": [["Cs", "4e", 0.1493, 0.4, 0.1077], ["Cs", "4e", 0.2554, 0.0297, 0.0133], ["Cs", "4e", 0.2806, 0.7304, 0.8427], ["Ge", "4e", 0.1446, 0.1267, 0.1954], ["Ge", "4e", 0.1561, 0.0721, 0.3421], ["Ge", "4e", 0.179, 0.2364, 0.8014], ["Ge", "4e", 0.2982, 0.2094, 0.4604], ["Ge", "4e", 0.3423, 0.643, 0.0998], ["Ge", "4e", 0.4046, 0.0273, 0.2976], ["Ge", "4e", 0.4302, 0.2138, 0.256], ["Ge", "4e", 0.474, 0.074, 0.4582], ["Ge", "4e", 0.4916, 0.205, 0.9043], ["N", "4e", 0.1074, 0.6299, 0.6038], ["N", "4e", 0.3187, 0.5392, 0.3246], ["H", "4e", 0.0306, 0.6777, 0.6107], ["H", "4e", 0.1605, 0.5911, 0.6605], ["H", "4e", 0.2021, 0.6679, 0.6031], ["H", "4e", 0.1908, 0.5414, 0.2912], ["H", "4e", 0.3575, 0.5628, 0.281], ["H", "4e", 0.3494, 0.4695, 0.3336]], "relaxed_in": "r²SCAN", "before_relaxation": {"source": "a measured one from the Crystallography Open Database", "space_group": "P2_1/c", "cell": {"a": 8.964, "b": 14.175, "c": 16.963, "beta": 118.13}, "sites": [["Cs", "4e", 0.1429, 0.4009, 0.1053], ["Cs", "4e", 0.2564, 0.0288, 0.0118], ["Cs", "4e", 0.2786, 0.728, 0.8436], ["Ge", "4e", 0.144, 0.1268, 0.1924], ["Ge", "4e", 0.1536, 0.0707, 0.3402], ["Ge", "4e", 0.1787, 0.235, 0.8001], ["Ge", "4e", 0.2952, 0.2094, 0.4608], ["Ge", "4e", 0.3372, 0.6431, 0.0999], ["Ge", "4e", 0.4062, 0.026, 0.2955], ["Ge", "4e", 0.4324, 0.216, 0.2546], ["Ge", "4e", 0.4737, 0.0742, 0.4575], ["Ge", "4e", 0.4944, 0.2044, 0.9059], ["N", "4e", 0.1068, 0.6306, 0.6034], ["N", "4e", 0.3181, 0.5404, 0.3271], ["H", "4e", 0.0911, 0.6917, 0.609], ["H", "4e", 0.1601, 0.6043, 0.6573], ["H", "4e", 0.1689, 0.6237, 0.5755], ["H", "4e", 0.2159, 0.5141, 0.2995], ["H", "4e", 0.3729, 0.5293, 0.2959], ["H", "4e", 0.376, 0.5157, 0.3815]]}}, "values": {"formation_energy_eV_per_atom": -0.229, "energy_above_hull_meV_per_atom": 11, "cohesive_energy_eV_per_atom": 3.26, "band_gap_eV": 1.64, "gap_is_direct": true, "least_direct_gap_eV": 1.64, "density_g_per_cm3": 3.71, "volume_Å3_per_atom": 24.32, "magnetic_order": "none", "dimensions_of_bonding": 3, "is_polar": false, "nearest_neighbours_Å": {"N–H": 1.02, "Ge–Ge": 2.47, "Cs–N": 3.26, "Cs–Ge": 3.7}, "neighbours": {"Cs1": "9 Ge at 3.72 to 4.59 Å, 1 N at 3.83 Å and 2 Cs at 4.43 and 4.74 Å [3 more Ge at 4.74 to 4.77 Å]", "Cs2": "4 N at 3.26 to 3.67 Å and 8 Ge at 3.89 to 4.52 Å", "Cs3": "2 N at 3.33 and 3.89 Å, 12 Ge at 3.70 to 4.80 Å and 1 Cs at 4.74 Å [3 more Ge at 5.42 to 5.55 Å]", "Ge1": "4 Ge (2 at 2.58, 1 at 2.59 and 1 at 2.60 Å) and 4 Cs at 3.95 to 4.31 Å [4 more Ge at 4.12 to 4.30 Å]", "Ge2 and Ge6": "5 Ge at 2.58 to 2.85 Å and 2 Cs at 4.00 to 4.46 Å [more Ge from 3.96 Å]", "Ge3 and Ge7": "5 Ge at 2.53 to 2.85 Å and 2 Cs at 3.70 to 3.81 Å [1 more Cs at 4.47 to 4.52 Å]", "Ge4": "4 Ge at 2.51 to 2.67 Å and 3 Cs (2 at 3.72 and 1 at 3.89 Å)", "Ge5 and Ge9": "4 Ge at 2.51 to 2.69 Å and 3 Cs at 3.91 to 4.35 Å [more Ge from 3.31 Å]", "Ge8": "5 Ge at 2.47 to 2.61 Å and 1 Cs at 3.79 Å [1 more Ge at 3.31 Å]", "N1": "3 H at 1.02 Å and 3 Cs (1 at 3.26, 1 at 3.37 and 1 at 3.89 Å, the nearest two 86° apart)", "N2": "3 H at 1.02 Å and 4 Cs at 3.33 to 3.83 Å", "H1, H2, H3, H4, H5 and H6": "1 N at 1.02 Å"}, "lowest_mixture_of_other_formulas": [{"formula": "Cs4Ge9", "space_group": "I4mm", "share_of_atoms": 0.487, "formation_energy_eV_per_atom": -0.215, "structure_is_from": "our own calculations"}, {"formula": "NH3", "space_group": "P2_13", "share_of_atoms": 0.4, "formation_energy_eV_per_atom": -0.34, "structure_is_from": "the Materials Project"}, {"formula": "Ge", "share_of_atoms": 0.113}], "energy_above_that_mixture_meV_per_atom": 11}, "measured": ["The calculation began from the structure of COD 7222573 (Suchentrunk et al., Zeitschrift für Naturforschung B 60, 277, 2005)."], "notes_on_the_results": {"notes": ["DFT reaches this structure both by itself and after a learned potential has taken the relaxation's first steps. No distortion of lower symmetry was looked for, except any that an order of spins or orbitals brings, so the crystal may be unstable against one.", "The relaxed crystal is itself among the listed phases, one from the Materials Project, and the Materials Project or the COD lists a sample in its space group.", "No moments survive from a start with parallel spins.", "The band gap is direct, at Γ."]}, "run_times": {"relaxation_and_ground_state": ["The learned potential PET-MAD, first guess at the structure, which DFT may not use (80 atoms): 20 s on 4 vCPUs (Intel Xeon).", "r²SCAN single point, 3 runs (80 atoms): from 44 s (6 k-points, spin-polarised) to 79 s (24 k-points) on 16 vCPUs (Intel Xeon), summing to 2.9 min.", "r²SCAN relaxation, 2 runs (80 atoms): 1.8 min (4 k-points, 15 steps) and 2.0 min (6 k-points, 12 steps) on 16 vCPUs (Intel Xeon).", "r²SCAN single point with band energies, 3 runs (80 atoms, 6 k-points): from 24 s (bands at 12 k-points) to 2.3 min (bands at 56 k-points) on 16 vCPUs, summing to 3.1 min.", "Together these used 2.7 vCPU-hours."]}}